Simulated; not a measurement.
{"material": "amorphous Hf₀.₈Ta₀.₂O₁.₂₈N₀.₅₅ on 4H-SiC", "family": "amorphous insulators on GaN and silicon carbide", "design": {"channel": "4H-SiC", "host": "Hf", "guest": "Ta", "share": 0.2, "nitrogen": 0.3}, "what": "one periodic stack of amorphous Hf₀.₈Ta₀.₂O₁.₂₈N₀.₅₅ and 4H-SiC(0001), with two interfaces", "formula": "Hf28Ta7C120H24N23O51Si120", "method": "Quenched from the melt with the learned potential PET-MAD, and partly relaxed in r²SCAN with the channel's inner planes held. The barriers use this stack's line-up, HSE06 edges for the channel, and dielectric-dependent PBE0 edges for the vibrating glass. The channel is two mirrored halves, whose backs are capped with hydrogen and face each other across a gap.", "check_against_measurements": {"summary": "Barriers for holes were compared with 18 photoemission values from three groups, mostly of simple oxides on GaN. A change of insulator within one group's values was 0.63 eV off, against 1.03 eV for predicting no change, but among the metal oxides alone it was hardly better than predicting no change. Barriers for electrons failed the same check (1.6 eV off, no better than no change), and oxynitrides, the interface's own dipole and the other properties are unchecked.", "properties": {"barrier for holes": {"bar": "missed, with an error in a change of 0.63 eV, where 0.5 was allowed and predicting no change gives 1.03", "least_change_taken_as_resolved": "0.65 eV"}}, "failed": {"barrier for electrons": "an error in a change of 1.63 eV, against a bar of 0.50 and 1.60 for predicting no change"}}, "known_limit": "Against 12 measured cases on GaN and SiC, ten of this method's conduction edges were within about 0.8 eV, as often high as low. MgO's was about 3 eV too low, and that of an oxide of Al and Ti 1.5 eV too high. So a change in the barrier for electrons between insulators was no better than predicting none.", "caveats": ["By our own rule, a cell is partly crystallised if its cations' strongest Bragg peak is over half a perfect crystal's. Glassy ones have 0.15 to 0.4 of it, and some lie between.", "The hybrid's gaps of these glasses can miss those of real films by about 2 eV either way. Silica's is 9.9 eV against a measured 8.9 (Afanas'ev and Stesmans, 2000), and MgO's barriers on GaN are 2.3 eV for holes and 0.1 for electrons, against a measured 1.2 and 2.8 (Supardan and colleagues, 2019)."], "against_photoemission": "This very pair wasn't compared. In the check's HfO₂ on 4H-SiC, the insulator's conduction edge over the channel's valence edge is 0.23 eV above one group's measured value, and the barrier for holes is 0.57 eV above one group's measured value. Nitrogen moves the valence edge, and this design may miss by another amount.", "quench_ps": 13.8, "partly_crystallised": false, "strongest_bragg_peak_of_the_cations": 0.221, "barriers_ev": {"electrons": -0.306, "holes": 1.281}, "r2scan_gap_at_one_k_point_ev": 2.208, "largest_force_left_ev_angstrom": 0.053, "structure_from_learned_potential": {"lattice_angstrom": [[9.228, 5.328, 0.0], [-9.228, 5.328, 0.0], [0.0, 0.0, 43.87]], "sites_fractional": [["Si", 0.0052, 0.5028, 0.6269], ["Si", 0.1701, 0.8389, 0.6219], ["Si", 0.0003, 0.0052, 0.6263], ["Si", 0.1688, 0.3356, 0.6272], ["Si", 0.3414, 0.6685, 0.6248], ["Si", 0.3319, 0.165, 0.6257], ["Si", 0.5024, 0.4999, 0.624], ["Si", 0.6723, 0.8363, 0.6222], ["Si", 0.4996, 0.001, 0.6249], ["Si", 0.6652, 0.3334, 0.6257], ["Si", 0.8348, 0.6679, 0.6244], ["Si", 0.8333, 0.169, 0.6248], ["C", 0.1721, 0.6694, 0.611], ["C", 0.336, 0.0035, 0.6094], ["C", 0.1673, 0.1685, 0.6115], ["C", 0.3351, 0.5001, 0.6106], ["C", 0.5038, 0.8358, 0.6104], ["C", 0.4989, 0.3319, 0.6107], ["C", 0.6687, 0.6673, 0.6096], ["C", 0.8364, 0.0037, 0.6099], ["C", 0.6664, 0.1681, 0.611], ["C", 0.8353, 0.4999, 0.6116], ["C", 0.0003, 0.8372, 0.6105], ["C", 0.0022, 0.3357, 0.6117], ["Si", 0.1675, 0.6665, 0.5675], ["Si", 0.334, 0.0012, 0.5669], ["Si", 0.1666, 0.167, 0.568], ["Si", 0.3331, 0.4995, 0.5675], ["Si", 0.5002, 0.8336, 0.5671], ["Si", 0.4994, 0.3327, 0.5675], ["Si", 0.667, 0.6665, 0.5669], ["Si", 0.8345, 0.001, 0.5671], ["Si", 0.6666, 0.1672, 0.5676], ["Si", 0.8337, 0.4995, 0.568], ["Si", 0.9997, 0.8344, 0.5673], ["Si", 0.0005, 0.334, 0.5681], ["C", 0.1667, 0.5, 0.553], ["C", 0.3333, 0.8333, 0.553], ["C", 0.1667, 1.0, 0.553], ["C", 0.3333, 0.3333, 0.553], ["C", 0.5, 0.6667, 0.553], ["C", 0.5, 0.1667, 0.553], ["C", 0.6667, 0.5, 0.553], ["C", 0.8333, 0.8333, 0.553], ["C", 0.6667, 1.0, 0.553], ["C", 0.8333, 0.3333, 0.553], ["C", 0.0, 0.6667, 0.553], ["C", 0.0, 0.1667, 0.553], ["Si", 0.1667, 0.5, 0.5099], ["Si", 0.3333, 0.8333, 0.5099], ["Si", 0.1667, 1.0, 0.5099], ["Si", 0.3333, 0.3333, 0.5099], ["Si", 0.5, 0.6667, 0.5099], ["Si", 0.5, 0.1667, 0.5099], ["Si", 0.6667, 0.5, 0.5099], ["Si", 0.8333, 0.8333, 0.5099], ["Si", 0.6667, 1.0, 0.5099], ["Si", 0.8333, 0.3333, 0.5099], ["Si", 0.0, 0.6667, 0.5099], ["Si", 0.0, 0.1667, 0.5099], ["C", 0.1667, 0.6667, 0.4955], ["C", 0.3333, 0.0, 0.4955], ["C", 0.1667, 0.1667, 0.4955], ["C", 0.3333, 0.5, 0.4955], ["C", 0.5, 0.8333, 0.4955], ["C", 0.5, 0.3333, 0.4955], ["C", 0.6667, 0.6667, 0.4955], ["C", 0.8333, 0.0, 0.4955], ["C", 0.6667, 0.1667, 0.4955], ["C", 0.8333, 0.5, 0.4955], ["C", 0.0, 0.8333, 0.4955], ["C", 0.0, 0.3333, 0.4955], ["Si", 0.1667, 0.6667, 0.4525], ["Si", 0.3333, 0.0, 0.4525], ["Si", 0.1667, 0.1667, 0.4525], ["Si", 0.3333, 0.5, 0.4525], ["Si", 0.5, 0.8333, 0.4525], ["Si", 0.5, 0.3333, 0.4525], ["Si", 0.6667, 0.6667, 0.4525], ["Si", 0.8333, 0.0, 0.4525], ["Si", 0.6667, 0.1667, 0.4525], ["Si", 0.8333, 0.5, 0.4525], ["Si", 0.0, 0.8333, 0.4525], ["Si", 0.0, 0.3333, 0.4525], ["C", 1.0, 0.5, 0.4383], ["C", 0.1667, 0.8333, 0.4383], ["C", 0.0, 0.0, 0.4383], ["C", 0.1667, 0.3333, 0.4383], ["C", 0.3333, 0.6667, 0.4383], ["C", 0.3333, 0.1667, 0.4383], ["C", 0.5, 0.5, 0.4383], ["C", 0.6667, 0.8333, 0.4383], ["C", 0.5, 1.0, 0.4383], ["C", 0.6667, 0.3333, 0.4383], ["C", 0.8333, 0.6667, 0.4383], ["C", 0.8333, 0.1667, 0.4383], ["Si", 1.0, 0.5, 0.3951], ["Si", 0.1667, 0.8333, 0.3951], ["Si", 0.0, 0.0, 0.3951], ["Si", 0.1667, 0.3333, 0.3951], ["Si", 0.3333, 0.6667, 0.3951], ["Si", 0.3333, 0.1667, 0.3951], ["Si", 0.5, 0.5, 0.3951], ["Si", 0.6667, 0.8333, 0.3951], ["Si", 0.5, 1.0, 0.3951], ["Si", 0.6667, 0.3333, 0.3951], ["Si", 0.8333, 0.6667, 0.3951], ["Si", 0.8333, 0.1667, 0.3951], ["C", 0.1667, 0.6667, 0.3807], ["C", 0.3333, 0.0, 0.3807], ["C", 0.1667, 0.1667, 0.3807], ["C", 0.3333, 0.5, 0.3807], ["C", 0.5, 0.8333, 0.3807], ["C", 0.5, 0.3333, 0.3807], ["C", 0.6667, 0.6667, 0.3807], ["C", 0.8333, 0.0, 0.3807], ["C", 0.6667, 0.1667, 0.3807], ["C", 0.8333, 0.5, 0.3807], ["C", 0.0, 0.8333, 0.3807], ["C", 0.0, 0.3333, 0.3807], ["H", 0.1667, 0.6667, 0.3563], ["H", 0.3333, 0.0, 0.3563], ["H", 0.1667, 0.1667, 0.3563], ["H", 0.3333, 0.5, 0.3563], ["H", 0.5, 0.8333, 0.3563], ["H", 0.5, 0.3333, 0.3563], ["H", 0.6667, 0.6667, 0.3563], ["H", 0.8333, 0.0, 0.3563], ["H", 0.6667, 0.1667, 0.3563], ["H", 0.8333, 0.5, 0.3563], ["H", 0.0, 0.8333, 0.3563], ["H", 0.0, 0.3333, 0.3563], ["Si", 0.9988, 0.5023, 0.9988], ["Si", 0.1649, 0.8338, 0.999], ["Si", 0.9982, 0.0005, 0.9995], ["Si", 0.1624, 0.3367, 0.0007], ["Si", 0.3303, 0.6675, 0.9989], ["Si", 0.333, 0.1696, 0.9983], ["Si", 0.4993, 0.5028, 0.9999], ["Si", 0.6616, 0.8335, 0.9996], ["Si", 0.4976, 0.0006, 0.0007], ["Si", 0.6665, 0.3354, 0.0003], ["Si", 0.8323, 0.669, 0.9999], ["Si", 0.8302, 0.1699, 0.9986], ["C", 0.1651, 0.6679, 0.0142], ["C", 0.3313, 0.0023, 0.0132], ["C", 0.1649, 0.1677, 0.0134], ["C", 0.3321, 0.5015, 0.0139], ["C", 0.4971, 0.8336, 0.0143], ["C", 0.4991, 0.3351, 0.0137], ["C", 0.6651, 0.6688, 0.0141], ["C", 0.8315, 0.002, 0.0129], ["C", 0.665, 0.1681, 0.0143], ["C", 0.8322, 0.5022, 0.0139], ["C", 0.9993, 0.8356, 0.0138], ["C", 0.9953, 0.3341, 0.0141], ["Si", 0.1664, 0.6669, 0.057], ["Si", 0.3328, 0.0003, 0.0569], ["Si", 0.1664, 0.1665, 0.057], ["Si", 0.3332, 0.5005, 0.0572], ["Si", 0.4992, 0.833, 0.0573], ["Si", 0.4997, 0.3335, 0.0571], ["Si", 0.6663, 0.667, 0.0573], ["Si", 0.8332, 0.0006, 0.0569], ["Si", 0.6667, 0.167, 0.0574], ["Si", 0.8334, 0.5005, 0.0571], ["Si", 0.0001, 0.8338, 0.0571], ["Si", 0.9988, 0.3334, 0.0572], ["C", 0.1667, 0.5, 0.0716], ["C", 0.3333, 0.8333, 0.0716], ["C", 0.1667, 1.0, 0.0716], ["C", 0.3333, 0.3333, 0.0716], ["C", 0.5, 0.6667, 0.0716], ["C", 0.5, 0.1667, 0.0716], ["C", 0.6667, 0.5, 0.0716], ["C", 0.8333, 0.8333, 0.0716], ["C", 0.6667, 1.0, 0.0716], ["C", 0.8333, 0.3333, 0.0716], ["C", 0.0, 0.6667, 0.0716], ["C", 0.0, 0.1667, 0.0716], ["Si", 0.1667, 0.5, 0.1148], ["Si", 0.3333, 0.8333, 0.1148], ["Si", 0.1667, 1.0, 0.1148], ["Si", 0.3333, 0.3333, 0.1148], ["Si", 0.5, 0.6667, 0.1148], ["Si", 0.5, 0.1667, 0.1148], ["Si", 0.6667, 0.5, 0.1148], ["Si", 0.8333, 0.8333, 0.1148], ["Si", 0.6667, 1.0, 0.1148], ["Si", 0.8333, 0.3333, 0.1148], ["Si", 0.0, 0.6667, 0.1148], ["Si", 0.0, 0.1667, 0.1148], ["C", 0.1667, 0.6667, 0.1292], ["C", 0.3333, 0.0, 0.1292], ["C", 0.1667, 0.1667, 0.1292], ["C", 0.3333, 0.5, 0.1292], ["C", 0.5, 0.8333, 0.1292], ["C", 0.5, 0.3333, 0.1292], ["C", 0.6667, 0.6667, 0.1292], ["C", 0.8333, 0.0, 0.1292], ["C", 0.6667, 0.1667, 0.1292], ["C", 0.8333, 0.5, 0.1292], ["C", 0.0, 0.8333, 0.1292], ["C", 0.0, 0.3333, 0.1292], ["Si", 0.1667, 0.6667, 0.1722], ["Si", 0.3333, 0.0, 0.1722], ["Si", 0.1667, 0.1667, 0.1722], ["Si", 0.3333, 0.5, 0.1722], ["Si", 0.5, 0.8333, 0.1722], ["Si", 0.5, 0.3333, 0.1722], ["Si", 0.6667, 0.6667, 0.1722], ["Si", 0.8333, 0.0, 0.1722], ["Si", 0.6667, 0.1667, 0.1722], ["Si", 0.8333, 0.5, 0.1722], ["Si", 0.0, 0.8333, 0.1722], ["Si", 0.0, 0.3333, 0.1722], ["C", 1.0, 0.5, 0.1864], ["C", 0.1667, 0.8333, 0.1864], ["C", 0.0, 0.0, 0.1864], ["C", 0.1667, 0.3333, 0.1864], ["C", 0.3333, 0.6667, 0.1864], ["C", 0.3333, 0.1667, 0.1864], ["C", 0.5, 0.5, 0.1864], ["C", 0.6667, 0.8333, 0.1864], ["C", 0.5, 1.0, 0.1864], ["C", 0.6667, 0.3333, 0.1864], ["C", 0.8333, 0.6667, 0.1864], ["C", 0.8333, 0.1667, 0.1864], ["Si", 1.0, 0.5, 0.2296], ["Si", 0.1667, 0.8333, 0.2296], ["Si", 0.0, 0.0, 0.2296], ["Si", 0.1667, 0.3333, 0.2296], ["Si", 0.3333, 0.6667, 0.2296], ["Si", 0.3333, 0.1667, 0.2296], ["Si", 0.5, 0.5, 0.2296], ["Si", 0.6667, 0.8333, 0.2296], ["Si", 0.5, 1.0, 0.2296], ["Si", 0.6667, 0.3333, 0.2296], ["Si", 0.8333, 0.6667, 0.2296], ["Si", 0.8333, 0.1667, 0.2296], ["C", 0.1667, 0.6667, 0.2439], ["C", 0.3333, 0.0, 0.2439], ["C", 0.1667, 0.1667, 0.2439], ["C", 0.3333, 0.5, 0.2439], ["C", 0.5, 0.8333, 0.2439], ["C", 0.5, 0.3333, 0.2439], ["C", 0.6667, 0.6667, 0.2439], ["C", 0.8333, 0.0, 0.2439], ["C", 0.6667, 0.1667, 0.2439], ["C", 0.8333, 0.5, 0.2439], ["C", 0.0, 0.8333, 0.2439], ["C", 0.0, 0.3333, 0.2439], ["H", 0.1667, 0.6667, 0.2683], ["H", 0.3333, 0.0, 0.2683], ["H", 0.1667, 0.1667, 0.2683], ["H", 0.3333, 0.5, 0.2683], ["H", 0.5, 0.8333, 0.2683], ["H", 0.5, 0.3333, 0.2683], ["H", 0.6667, 0.6667, 0.2683], ["H", 0.8333, 0.0, 0.2683], ["H", 0.6667, 0.1667, 0.2683], ["H", 0.8333, 0.5, 0.2683], ["H", 0.0, 0.8333, 0.2683], ["H", 0.0, 0.3333, 0.2683], ["O", 0.6656, 0.3358, 0.9623], ["O", 0.6625, 0.3683, 0.8489], ["O", 0.2858, 0.1994, 0.8333], ["Hf", 0.7814, 0.1072, 0.8082], ["Ta", 0.9882, 0.2645, 0.7419], ["Hf", 0.0149, 0.6918, 0.6848], ["N", 0.973, 0.7265, 0.7287], ["N", 0.9935, 0.0926, 0.7238], ["Hf", 0.3639, 0.8107, 0.8724], ["Hf", 0.0542, 0.7096, 0.8192], ["Ta", 0.5506, 0.6764, 0.688], ["O", 0.6955, 0.382, 0.729], ["N", 0.3267, 0.6634, 0.9599], ["O", 0.1197, 0.9018, 0.8402], ["N", 0.8327, 0.8011, 0.7728], ["O", 0.1801, 0.3726, 0.8481], ["O", 0.8077, 0.989, 0.9109], ["O", 0.3645, 0.6638, 0.6628], ["N", 0.2744, 0.6154, 0.8971], ["Hf", 0.4917, 0.8297, 0.7477], ["Hf", 0.1124, 0.9333, 0.8836], ["N", 0.6429, 0.4977, 0.788], ["N", 0.9787, 0.2302, 0.7837], ["Hf", 0.2945, 0.0401, 0.8068], ["Hf", 0.331, 0.3266, 0.8718], ["Hf", 0.8237, 0.0238, 0.6922], ["O", 0.1977, 0.3609, 0.7262], ["N", 0.659, 0.8409, 0.9597], ["O", 0.9443, 0.497, 0.837], ["O", 0.8121, 0.1692, 0.9603], ["N", 0.1179, 0.1251, 0.8929], ["N", 0.7431, 0.2671, 0.7926], ["Hf", 0.0851, 0.4942, 0.8711], ["Hf", 0.8149, 0.8166, 0.9345], ["Hf", 0.16, 0.6731, 0.9358], ["O", 0.8216, 0.1556, 0.6618], ["O", 0.1554, 0.0997, 0.7839], ["N", 0.1516, 0.8495, 0.7804], ["Hf", 0.1889, 0.5158, 0.6919], ["Hf", 0.5834, 0.1802, 0.8704], ["O", 0.5094, 0.0001, 0.9632], ["O", 0.8322, 0.6834, 0.9627], ["O", 0.1622, 0.8282, 0.9618], ["O", 0.1699, 0.8521, 0.6597], ["N", 0.2991, 0.709, 0.7716], ["Ta", 0.5757, 0.4045, 0.6957], ["O", 0.7319, 0.1207, 0.8521], ["O", 0.9987, 0.0023, 0.9603], ["O", 0.7972, 0.1765, 0.7261], ["Hf", 0.4052, 0.4669, 0.7482], ["N", 0.9964, 0.5027, 0.96], ["N", 0.403, 0.3045, 0.7178], ["O", 0.6297, 0.9881, 0.7761], ["O", 0.3935, 0.6187, 0.7184], ["Ta", 0.7646, 0.4361, 0.8106], ["O", 0.3218, 0.1492, 0.6634], ["Hf", 0.6211, 0.1871, 0.7526], ["N", 0.1768, 0.3436, 0.6663], ["O", 0.9956, 0.5717, 0.9018], ["N", 0.6252, 0.5893, 0.7182], ["O", 0.6599, 0.1606, 0.9109], ["Ta", 0.6468, 0.9963, 0.9365], ["O", 0.5063, 0.5064, 0.9619], ["O", 0.9124, 0.7898, 0.8944], ["Hf", 0.7169, 0.5783, 0.8771], ["O", 0.6834, 0.8374, 0.6604], ["O", 0.6425, 0.6624, 0.9098], ["O", 0.4247, 0.0138, 0.8467], ["Hf", 0.5104, 0.3448, 0.9355], ["Ta", 0.1457, 0.2474, 0.8093], ["O", 0.9335, 0.5744, 0.7816], ["O", 0.4846, 0.007, 0.7272], ["O", 0.6446, 0.8626, 0.7142], ["O", 0.95, 0.0956, 0.8329], ["Hf", 0.3488, 0.6258, 0.808], ["N", 0.2888, 0.419, 0.7894], ["N", 0.9625, 0.3121, 0.8967], ["O", 0.4365, 0.2269, 0.8923], ["O", 0.1931, 0.01, 0.7159], ["O", 0.6464, 0.3312, 0.6631], ["O", 0.5229, 0.6717, 0.7718], ["O", 0.2415, 0.8606, 0.8988], ["Hf", 0.3348, 0.9656, 0.6938], ["O", 0.4511, 0.1429, 0.7784], ["O", 0.8219, 0.6625, 0.8349], ["N", 0.3351, 0.1829, 0.9586], ["O", 0.3482, 0.3958, 0.9164], ["Hf", 0.1915, 0.1917, 0.6959], ["O", 0.0482, 0.4762, 0.7334], ["Ta", 0.1282, 0.6825, 0.75], ["Hf", 0.0368, 0.931, 0.7524], ["Hf", 0.4368, 0.6302, 0.9271], ["O", 0.54, 0.7498, 0.8284], ["O", 0.9924, 0.0186, 0.6643], ["Hf", 0.1662, 0.191, 0.9392], ["O", 0.7062, 0.4348, 0.9079], ["O", 0.1481, 0.3315, 0.9636], ["O", 0.4801, 0.9906, 0.6616], ["O", 0.8446, 0.6733, 0.6617], ["O", 0.5171, 0.5015, 0.8606], ["N", 0.2258, 0.6852, 0.8369], ["N", 0.5235, 0.5141, 0.6631], ["Hf", 0.7788, 0.6032, 0.75], ["Hf", 0.8524, 0.3756, 0.9278], ["N", 0.0276, 0.5235, 0.6661], ["Hf", 0.6824, 0.6972, 0.8052], ["Hf", 0.9209, 0.1284, 0.8783], ["N", 0.2261, 0.7506, 0.711], ["O", 0.5196, 0.8564, 0.9057]]}, "structure_after_r2scan": {"lattice_angstrom": [[9.228, 5.328, 0.0], [-9.228, 5.328, 0.0], [0.0, 0.0, 43.87]], "sites_fractional": [["Si", 0.0047, 0.5007, 0.6269], ["Si", 0.1705, 0.8368, 0.6221], ["Si", 1.0, 0.0028, 0.6262], ["Si", 0.1682, 0.333, 0.627], ["Si", 0.3411, 0.6662, 0.6248], ["Si", 0.3323, 0.163, 0.6254], ["Si", 0.5022, 0.4976, 0.624], ["Si", 0.6718, 0.8341, 0.6223], ["Si", 0.4994, 0.9987, 0.6249], ["Si", 0.6653, 0.3314, 0.6256], ["Si", 0.8352, 0.666, 0.6243], ["Si", 0.8324, 0.1664, 0.625], ["C", 0.172, 0.6677, 0.6111], ["C", 0.336, 0.0013, 0.6094], ["C", 0.1674, 0.1663, 0.6115], ["C", 0.3348, 0.4982, 0.6106], ["C", 0.5036, 0.8339, 0.6105], ["C", 0.4992, 0.3303, 0.6107], ["C", 0.6689, 0.6657, 0.6098], ["C", 0.8358, 0.0016, 0.6101], ["C", 0.6663, 0.1662, 0.6111], ["C", 0.8351, 0.4983, 0.6116], ["C", 0.0006, 0.8353, 0.6106], ["C", 0.0012, 0.3332, 0.6117], ["Si", 0.1677, 0.6663, 0.5676], ["Si", 0.334, 0.0008, 0.5669], ["Si", 0.1666, 0.1666, 0.568], ["Si", 0.3331, 0.4991, 0.5675], ["Si", 0.5002, 0.8333, 0.5672], ["Si", 0.4994, 0.3324, 0.5675], ["Si", 0.667, 0.6662, 0.5669], ["Si", 0.8343, 0.0006, 0.5671], ["Si", 0.6665, 0.1668, 0.5677], ["Si", 0.8337, 0.4991, 0.5679], ["Si", 0.9998, 0.8342, 0.5674], ["Si", 0.0002, 0.3334, 0.5681], ["C", 0.1667, 0.5, 0.553], ["C", 0.3333, 0.8333, 0.553], ["C", 0.1667, 1.0, 0.553], ["C", 0.3333, 0.3333, 0.553], ["C", 0.5, 0.6667, 0.553], ["C", 0.5, 0.1667, 0.553], ["C", 0.6667, 0.5, 0.553], ["C", 0.8333, 0.8333, 0.553], ["C", 0.6667, 1.0, 0.553], ["C", 0.8333, 0.3333, 0.553], ["C", 0.0, 0.6667, 0.553], ["C", 0.0, 0.1667, 0.553], ["Si", 0.1667, 0.5, 0.5099], ["Si", 0.3333, 0.8333, 0.5099], ["Si", 0.1667, 1.0, 0.5099], ["Si", 0.3333, 0.3333, 0.5099], ["Si", 0.5, 0.6667, 0.5099], ["Si", 0.5, 0.1667, 0.5099], ["Si", 0.6667, 0.5, 0.5099], ["Si", 0.8333, 0.8333, 0.5099], ["Si", 0.6667, 1.0, 0.5099], ["Si", 0.8333, 0.3333, 0.5099], ["Si", 0.0, 0.6667, 0.5099], ["Si", 0.0, 0.1667, 0.5099], ["C", 0.1667, 0.6667, 0.4955], ["C", 0.3333, 0.0, 0.4955], ["C", 0.1667, 0.1667, 0.4955], ["C", 0.3333, 0.5, 0.4955], ["C", 0.5, 0.8333, 0.4955], ["C", 0.5, 0.3333, 0.4955], ["C", 0.6667, 0.6667, 0.4955], ["C", 0.8333, 0.0, 0.4955], ["C", 0.6667, 0.1667, 0.4955], ["C", 0.8333, 0.5, 0.4955], ["C", 0.0, 0.8333, 0.4955], ["C", 0.0, 0.3333, 0.4955], ["Si", 0.1667, 0.6667, 0.4525], ["Si", 0.3333, 0.0, 0.4525], ["Si", 0.1667, 0.1667, 0.4525], ["Si", 0.3333, 0.5, 0.4525], ["Si", 0.5, 0.8333, 0.4525], ["Si", 0.5, 0.3333, 0.4525], ["Si", 0.6667, 0.6667, 0.4525], ["Si", 0.8333, 0.0, 0.4525], ["Si", 0.6667, 0.1667, 0.4525], ["Si", 0.8333, 0.5, 0.4525], ["Si", 0.0, 0.8333, 0.4525], ["Si", 0.0, 0.3333, 0.4525], ["C", 1.0, 0.5, 0.4383], ["C", 0.1667, 0.8333, 0.4383], ["C", 0.0, 0.0, 0.4383], ["C", 0.1667, 0.3333, 0.4383], ["C", 0.3333, 0.6667, 0.4383], ["C", 0.3333, 0.1667, 0.4383], ["C", 0.5, 0.5, 0.4383], ["C", 0.6667, 0.8333, 0.4383], ["C", 0.5, 1.0, 0.4383], ["C", 0.6667, 0.3333, 0.4383], ["C", 0.8333, 0.6667, 0.4383], ["C", 0.8333, 0.1667, 0.4383], ["Si", 1.0, 0.5, 0.3951], ["Si", 0.1667, 0.8333, 0.3951], ["Si", 0.0, 0.0, 0.3951], ["Si", 0.1667, 0.3333, 0.3951], ["Si", 0.3333, 0.6667, 0.3951], ["Si", 0.3333, 0.1667, 0.3951], ["Si", 0.5, 0.5, 0.3951], ["Si", 0.6667, 0.8333, 0.3951], ["Si", 0.5, 1.0, 0.3951], ["Si", 0.6667, 0.3333, 0.3951], ["Si", 0.8333, 0.6667, 0.3951], ["Si", 0.8333, 0.1667, 0.3951], ["C", 0.1667, 0.6667, 0.3807], ["C", 0.3333, 0.0, 0.3807], ["C", 0.1667, 0.1667, 0.3807], ["C", 0.3333, 0.5, 0.3807], ["C", 0.5, 0.8333, 0.3807], ["C", 0.5, 0.3333, 0.3807], ["C", 0.6667, 0.6667, 0.3807], ["C", 0.8333, 0.0, 0.3807], ["C", 0.6667, 0.1667, 0.3807], ["C", 0.8333, 0.5, 0.3807], ["C", 0.0, 0.8333, 0.3807], ["C", 0.0, 0.3333, 0.3807], ["H", 0.1667, 0.6667, 0.3563], ["H", 0.3333, 0.0, 0.3563], ["H", 0.1667, 0.1667, 0.3563], ["H", 0.3333, 0.5, 0.3563], ["H", 0.5, 0.8333, 0.3563], ["H", 0.5, 0.3333, 0.3563], ["H", 0.6667, 0.6667, 0.3563], ["H", 0.8333, 0.0, 0.3563], ["H", 0.6667, 0.1667, 0.3563], ["H", 0.8333, 0.5, 0.3563], ["H", 0.0, 0.8333, 0.3563], ["H", 0.0, 0.3333, 0.3563], ["Si", 0.9981, 0.5001, 0.9991], ["Si", 0.1645, 0.8314, 0.9991], ["Si", 0.9981, 0.9986, 0.9997], ["Si", 0.1619, 0.3344, 0.0008], ["Si", 0.3304, 0.6655, 0.9991], ["Si", 0.3328, 0.1675, 0.9985], ["Si", 0.4991, 0.5008, 0.0001], ["Si", 0.6617, 0.8315, 0.9998], ["Si", 0.4977, 0.9985, 0.001], ["Si", 0.6661, 0.3334, 0.0006], ["Si", 0.8318, 0.6672, 0.0004], ["Si", 0.8299, 0.1676, 0.9991], ["C", 0.165, 0.6661, 0.0142], ["C", 0.3312, 0.0001, 0.0132], ["C", 0.1647, 0.166, 0.0136], ["C", 0.3318, 0.4994, 0.014], ["C", 0.4971, 0.832, 0.0145], ["C", 0.499, 0.3335, 0.0139], ["C", 0.6646, 0.6669, 0.0144], ["C", 0.8315, 0.0002, 0.013], ["C", 0.6647, 0.1664, 0.0144], ["C", 0.8318, 0.5005, 0.0141], ["C", 0.9994, 0.8339, 0.014], ["C", 0.9953, 0.3324, 0.0143], ["Si", 0.1664, 0.6664, 0.057], ["Si", 0.3328, 1.0, 0.0569], ["Si", 0.1664, 0.1661, 0.057], ["Si", 0.3331, 0.5001, 0.0572], ["Si", 0.4992, 0.8326, 0.0573], ["Si", 0.4997, 0.3332, 0.0572], ["Si", 0.6661, 0.6667, 0.0573], ["Si", 0.8331, 0.0002, 0.0569], ["Si", 0.6666, 0.1667, 0.0574], ["Si", 0.8332, 0.5002, 0.0572], ["Si", 0.0001, 0.8335, 0.0572], ["Si", 0.9987, 0.333, 0.0572], ["C", 0.1667, 0.5, 0.0716], ["C", 0.3333, 0.8333, 0.0716], ["C", 0.1667, 1.0, 0.0716], ["C", 0.3333, 0.3333, 0.0716], ["C", 0.5, 0.6667, 0.0716], ["C", 0.5, 0.1667, 0.0716], ["C", 0.6667, 0.5, 0.0716], ["C", 0.8333, 0.8333, 0.0716], ["C", 0.6667, 1.0, 0.0716], ["C", 0.8333, 0.3333, 0.0716], ["C", 0.0, 0.6667, 0.0716], ["C", 0.0, 0.1667, 0.0716], ["Si", 0.1667, 0.5, 0.1148], ["Si", 0.3333, 0.8333, 0.1148], ["Si", 0.1667, 1.0, 0.1148], ["Si", 0.3333, 0.3333, 0.1148], ["Si", 0.5, 0.6667, 0.1148], ["Si", 0.5, 0.1667, 0.1148], ["Si", 0.6667, 0.5, 0.1148], ["Si", 0.8333, 0.8333, 0.1148], ["Si", 0.6667, 1.0, 0.1148], ["Si", 0.8333, 0.3333, 0.1148], ["Si", 0.0, 0.6667, 0.1148], ["Si", 0.0, 0.1667, 0.1148], ["C", 0.1667, 0.6667, 0.1292], ["C", 0.3333, 0.0, 0.1292], ["C", 0.1667, 0.1667, 0.1292], ["C", 0.3333, 0.5, 0.1292], ["C", 0.5, 0.8333, 0.1292], ["C", 0.5, 0.3333, 0.1292], ["C", 0.6667, 0.6667, 0.1292], ["C", 0.8333, 0.0, 0.1292], ["C", 0.6667, 0.1667, 0.1292], ["C", 0.8333, 0.5, 0.1292], ["C", 0.0, 0.8333, 0.1292], ["C", 0.0, 0.3333, 0.1292], ["Si", 0.1667, 0.6667, 0.1722], ["Si", 0.3333, 0.0, 0.1722], ["Si", 0.1667, 0.1667, 0.1722], ["Si", 0.3333, 0.5, 0.1722], ["Si", 0.5, 0.8333, 0.1722], ["Si", 0.5, 0.3333, 0.1722], ["Si", 0.6667, 0.6667, 0.1722], ["Si", 0.8333, 0.0, 0.1722], ["Si", 0.6667, 0.1667, 0.1722], ["Si", 0.8333, 0.5, 0.1722], ["Si", 0.0, 0.8333, 0.1722], ["Si", 0.0, 0.3333, 0.1722], ["C", 1.0, 0.5, 0.1864], ["C", 0.1667, 0.8333, 0.1864], ["C", 0.0, 0.0, 0.1864], ["C", 0.1667, 0.3333, 0.1864], ["C", 0.3333, 0.6667, 0.1864], ["C", 0.3333, 0.1667, 0.1864], ["C", 0.5, 0.5, 0.1864], ["C", 0.6667, 0.8333, 0.1864], ["C", 0.5, 1.0, 0.1864], ["C", 0.6667, 0.3333, 0.1864], ["C", 0.8333, 0.6667, 0.1864], ["C", 0.8333, 0.1667, 0.1864], ["Si", 1.0, 0.5, 0.2296], ["Si", 0.1667, 0.8333, 0.2296], ["Si", 0.0, 0.0, 0.2296], ["Si", 0.1667, 0.3333, 0.2296], ["Si", 0.3333, 0.6667, 0.2296], ["Si", 0.3333, 0.1667, 0.2296], ["Si", 0.5, 0.5, 0.2296], ["Si", 0.6667, 0.8333, 0.2296], ["Si", 0.5, 1.0, 0.2296], ["Si", 0.6667, 0.3333, 0.2296], ["Si", 0.8333, 0.6667, 0.2296], ["Si", 0.8333, 0.1667, 0.2296], ["C", 0.1667, 0.6667, 0.2439], ["C", 0.3333, 0.0, 0.2439], ["C", 0.1667, 0.1667, 0.2439], ["C", 0.3333, 0.5, 0.2439], ["C", 0.5, 0.8333, 0.2439], ["C", 0.5, 0.3333, 0.2439], ["C", 0.6667, 0.6667, 0.2439], ["C", 0.8333, 0.0, 0.2439], ["C", 0.6667, 0.1667, 0.2439], ["C", 0.8333, 0.5, 0.2439], ["C", 0.0, 0.8333, 0.2439], ["C", 0.0, 0.3333, 0.2439], ["H", 0.1667, 0.6667, 0.2683], ["H", 0.3333, 0.0, 0.2683], ["H", 0.1667, 0.1667, 0.2683], ["H", 0.3333, 0.5, 0.2683], ["H", 0.5, 0.8333, 0.2683], ["H", 0.5, 0.3333, 0.2683], ["H", 0.6667, 0.6667, 0.2683], ["H", 0.8333, 0.0, 0.2683], ["H", 0.6667, 0.1667, 0.2683], ["H", 0.8333, 0.5, 0.2683], ["H", 0.0, 0.8333, 0.2683], ["H", 0.0, 0.3333, 0.2683], ["O", 0.6646, 0.3325, 0.9627], ["O", 0.6649, 0.3612, 0.8493], ["O", 0.2857, 0.1911, 0.8336], ["Hf", 0.7802, 0.0979, 0.8084], ["Ta", 0.9893, 0.2576, 0.7421], ["Hf", 0.0157, 0.6899, 0.6848], ["N", 0.9726, 0.7181, 0.7293], ["N", 0.9919, 0.0852, 0.7238], ["Hf", 0.367, 0.8022, 0.8723], ["Hf", 0.0537, 0.7013, 0.8192], ["Ta", 0.5501, 0.6705, 0.6881], ["O", 0.6929, 0.3739, 0.7292], ["N", 0.3275, 0.66, 0.96], ["O", 0.1172, 0.8914, 0.8406], ["N", 0.8326, 0.7905, 0.7733], ["O", 0.1808, 0.3644, 0.8479], ["O", 0.8095, 0.986, 0.9114], ["O", 0.3641, 0.6596, 0.663], ["N", 0.2773, 0.6089, 0.8971], ["Hf", 0.4915, 0.8217, 0.7481], ["Hf", 0.1153, 0.9255, 0.884], ["N", 0.6424, 0.4881, 0.7884], ["N", 0.9778, 0.2225, 0.784], ["Hf", 0.2945, 0.0317, 0.8074], ["Hf", 0.3323, 0.3195, 0.8718], ["Hf", 0.821, 0.0186, 0.6922], ["O", 0.1971, 0.3512, 0.726], ["N", 0.6595, 0.8368, 0.9599], ["O", 0.9447, 0.4894, 0.8374], ["O", 0.812, 0.165, 0.9608], ["N", 0.12, 0.1171, 0.8931], ["N", 0.7404, 0.2566, 0.7929], ["Hf", 0.0872, 0.4863, 0.8714], ["Hf", 0.8175, 0.8141, 0.9347], ["Hf", 0.1613, 0.6685, 0.9361], ["O", 0.8211, 0.1525, 0.6622], ["O", 0.1551, 0.0904, 0.7842], ["N", 0.1513, 0.8407, 0.7807], ["Hf", 0.1877, 0.5085, 0.6914], ["Hf", 0.5844, 0.174, 0.8706], ["O", 0.5105, 0.9963, 0.9634], ["O", 0.8314, 0.6814, 0.9633], ["O", 0.1621, 0.8231, 0.9619], ["O", 0.1711, 0.8489, 0.6598], ["N", 0.2992, 0.702, 0.7721], ["Ta", 0.5729, 0.3965, 0.6954], ["O", 0.7317, 0.1116, 0.8525], ["O", 0.9993, 0.9993, 0.9607], ["O", 0.798, 0.1715, 0.7263], ["Hf", 0.4029, 0.4574, 0.748], ["N", 0.9958, 0.4996, 0.9603], ["N", 0.4015, 0.2932, 0.7179], ["O", 0.6291, 0.9773, 0.7767], ["O", 0.3925, 0.6097, 0.7184], ["Ta", 0.7658, 0.4273, 0.8108], ["O", 0.3232, 0.1472, 0.6633], ["Hf", 0.62, 0.1789, 0.7527], ["N", 0.1749, 0.3386, 0.6662], ["O", 0.9972, 0.5618, 0.9019], ["N", 0.6246, 0.5815, 0.7181], ["O", 0.662, 0.1575, 0.9111], ["Ta", 0.6474, 0.993, 0.9366], ["O", 0.5053, 0.503, 0.9621], ["O", 0.9161, 0.7836, 0.8953], ["Hf", 0.7197, 0.5733, 0.8777], ["O", 0.6822, 0.8329, 0.6607], ["O", 0.6443, 0.657, 0.9104], ["O", 0.4234, 0.0092, 0.8471], ["Hf", 0.5109, 0.3408, 0.9357], ["Ta", 0.1446, 0.2369, 0.8093], ["O", 0.9325, 0.5627, 0.7818], ["O", 0.4845, 0.9989, 0.7276], ["O", 0.6458, 0.8553, 0.7151], ["O", 0.9514, 0.0892, 0.8328], ["Hf", 0.3476, 0.6158, 0.8081], ["N", 0.2865, 0.4092, 0.7889], ["N", 0.9676, 0.3045, 0.8977], ["O", 0.4389, 0.2218, 0.8928], ["O", 0.1871, 0.9984, 0.715], ["O", 0.648, 0.3276, 0.663], ["O", 0.5206, 0.6608, 0.7723], ["O", 0.2436, 0.8518, 0.899], ["Hf", 0.3362, 0.9621, 0.6939], ["O", 0.4495, 0.1318, 0.7786], ["O", 0.8223, 0.6558, 0.8353], ["N", 0.3347, 0.1811, 0.9589], ["O", 0.3473, 0.3889, 0.9164], ["Hf", 0.1889, 0.1838, 0.6955], ["O", 0.0511, 0.4706, 0.7333], ["Ta", 0.1304, 0.6765, 0.7498], ["Hf", 0.0349, 0.9211, 0.7527], ["Hf", 0.4392, 0.6256, 0.9276], ["O", 0.5375, 0.7399, 0.829], ["O", 0.9919, 0.0153, 0.6643], ["Hf", 0.1664, 0.1887, 0.9392], ["O", 0.7081, 0.4303, 0.9083], ["O", 0.1467, 0.3276, 0.9638], ["O", 0.4804, 0.9868, 0.6618], ["O", 0.8463, 0.6705, 0.6619], ["O", 0.5192, 0.494, 0.8613], ["N", 0.2259, 0.6777, 0.837], ["N", 0.5199, 0.5079, 0.6634], ["Hf", 0.7786, 0.5918, 0.75], ["Hf", 0.8545, 0.3707, 0.9281], ["N", 0.0285, 0.522, 0.6662], ["Hf", 0.6811, 0.6863, 0.8054], ["Hf", 0.9229, 0.1217, 0.8785], ["N", 0.2279, 0.7463, 0.711], ["O", 0.5217, 0.853, 0.906]]}, "definitions": "The barrier for holes is the channel's valence edge less the insulator's, and that for electrons is the insulator's conduction edge less the channel's. By our own rule, the glass's valence edge passes over one filled level for every 20 anions, which in oxides usually puts it 0.2 to 0.7 eV under the highest, and with nitrogen can put it further. Its conduction edge passes over up to as many empty levels that are spread over fewer than ten atoms.", "run_times": ["r²SCAN and HSE06 on the channel's crystal (8 atoms): 8 s on 16 vCPUs (Intel Xeon).", "melt, quench and vibrations of the glass with PET-MAD, 6 runs (99 atoms): 2,297 to 2,352 s each on 4 vCPUs (AMD EPYC).", "r²SCAN relaxation of the glass in the DFT code, 6 runs (99 atoms): 277 to 513 s each on 16 vCPUs (Intel Xeon).", "levels of the glass in the DFT code, once with HSE06 and twice with dielectric-dependent PBE0, 6 runs (99 atoms): 551 to 1,464 s each on 16 vCPUs (Intel Xeon).", "melt and quench of the insulator on the channel with PET-MAD, 10 runs (277 atoms): 806 to 3,951 s each on 16 vCPUs (AMD EPYC, Intel Xeon).", "r²SCAN relaxation of the stack in the DFT code, 10 runs (373 atoms): 247 to 814 s each on 16 vCPUs (Intel Xeon)."]}